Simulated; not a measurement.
{"material": "amorphous SiO₂/largely crystalline HfO₂ with an oxide layer of 50% Ga and 50% Tc", "family": "dipole layers between amorphous silica and largely crystalline hafnia", "design": {"dopant": "Ga", "codopant": "Tc", "share": 50}, "added_cations_1e14_per_cm2": {"Ga": 3.63, "Tc": 3.63}, "method": "Learned potentials made this structure. NEP89 quenched the two films, and PET-MAD relaxed them, and then, with every mass set to 25 u, melted the middle of the stack at 5000 K, held it at 3200 K for 4.5 ps, cooled it to 1400 K in 9 ps and then to 100 K, and relaxed it. r²SCAN at 500 eV (PAW, Γ point, dipole correction) then relaxed it for up to 12 steps, towards 0.12 eV/Å. Atoms tagged 0 stayed where the potentials put them, and those tagged 2 moved as one body. The undoped stacks' and crystalline oxides' values were calculated beforehand in the DFT code, with the same PAW files. A threshold shift is the vacuum step of a blank, which is the same stack with a layer of HfO₂, less this stack's. In trials with Tc alone, no chain of bonds joined the silica to the hafnia in 8 of 11 cells. The shift of such a cell is that of two separate faces with the oxide between them, and not of a bonded gate stack.", "check_against_measurements": "This method missed its check: for six elements, differences between mean shifts were 0.32 V off, where 0.25 was allowed and predicting no change gives 0.44. That supports a large change's direction, and not its size. The other quantities are unchecked. No measured shift was compared for Ga. No measured shift was compared for Tc.", "limits": "There is no silicon channel, gate metal or fixed charge, and the layer was put at the interface by hand. The potentials have no explicit long-range electrostatics. PET-MAD's energies favour large dipoles more than r²SCAN's do, so it probably exaggerates differences between layers. The slab's free faces can set its gap. The melt's height is fixed by an assumed volume for each oxide, which the added thickness mostly repeats.", "note": "This is one small glass. Its step scatters from glass to glass by 0.6 to 1.2 V, depending on the layer, so only the mean of many is a prediction. A state's shares are as the DFT code divides it among the atoms, and another division would give other shares.", "zero_of_the_shifts": "The blank only adds HfO₂ to HfO₂, which should shift nothing, yet its vacuum step lies 0.26 ± 0.05 V from that of the stack with no layer, for an unknown cause. So the zero of these shifts is unsure by about that much, and those from the blank were mostly more negative than the measured ones. This layer's mean shift is negative from the blank and positive from the stack with no layer, so the calculation doesn't show which way it moves a threshold.", "threshold_shift_of_all_cells_V": {"mean": -0.066, "standard_error": 0.079, "cells": 108, "mean_from_the_stack_with_no_layer": 0.228}, "r2SCAN": {"vacuum_step_hafnia_less_silica_eV": -0.236, "slab_gap_eV": 0.866, "highest_filled_state_shares": {"Si": 0.0, "O": 0.95, "Hf": 0.04, "Ga": 0.0, "Tc": 0.0}, "lowest_empty_state_shares": {"Si": 0.01, "O": 0.48, "Hf": 0.0, "Ga": 0.02, "Tc": 0.49}, "threshold_shift_V": -1.547, "largest_force_left_eV_per_angstrom": 0.207, "dopants": {"Ga": {"effective_coordination_number": 4.28, "oxygen_bond_angstrom": 1.884, "share_of_its_oxygens_on_Si": 0.36, "share_of_its_oxygens_on_Hf": 0.36}, "Tc": {"effective_coordination_number": 3.88, "oxygen_bond_angstrom": 1.71, "share_of_its_oxygens_on_Si": 0.06, "share_of_its_oxygens_on_Hf": 0.31}}, "Si_O_Si_bridges": 44, "oxygens_on_one_Si": 8, "O_O_bonds": 0}, "structure_from_the_learned_potentials": {"cell_angstrom": [10.5, 10.5, 31.0], "elements": "Si Si Si O O Si O Si O O O O O Si O Si O Si O O O Si O O Si O O O O O Si Si Si O Si Si O Si O O O O Si O Si O O O O O Si Si O O O Si Si O O O Si O O Si O O O O O O O O O O Hf O Hf Hf Hf O O Hf O O O O O O Hf Hf O Hf Hf O O Hf Hf O O Hf Hf Hf O O O Hf O Hf O Hf Hf O O O O O Hf O O Hf O O O O O O O O O O Hf O O O O O Hf O O Hf O O O Hf O O Ga Tc Tc O O Ga O O O O O Tc O Tc O O O O O O O O Ga O Ga O", "tags": "0111111110000101010111011111001000110011111001111100000000010000100101112111222211211221122121221212212121112212111211221111212112112221212222211111111111111111111111111111", "positions_angstrom": [[6.223, 4.49, 6.752], [6.297, 4.313, 9.839], [8.529, 2.472, 10.644], [4.051, 2.901, 12.54], [8.641, 7.491, 13.491], [1.367, 5.603, 10.858], [0.94, 5.052, 9.409], [7.425, 8.239, 12.742], [0.214, 5.681, 11.981], [4.187, 0.811, 6.101], [7.568, 8.087, 6.203], [6.368, 3.982, 8.28], [7.666, 4.291, 6.004], [4.731, 7.141, 12.438], [9.73, 7.758, 7.684], [4.634, 1.44, 12.215], [4.166, 2.169, 8.295], [7.392, 0.592, 12.302], [9.373, 4.705, 7.938], [8.652, 1.586, 12.016], [3.862, 0.272, 13.039], [2.92, 9.521, 12.705], [4.89, 8.663, 6.556], [0.996, 3.351, 21.87], [9.918, 9.195, 18.352], [6.937, 5.762, 10.075], [7.546, 7.968, 11.152], [6.955, 10.479, 10.881], [3.679, 10.112, 8.395], [10.27, 10.38, 7.412], [7.513, 0.182, 9.385], [9.988, 9.17, 8.425], [6.169, 7.696, 7.012], [6.127, 0.39, 8.576], [6.474, 7.292, 10.133], [3.963, 4.318, 11.766], [9.416, 6.224, 5.654], [9.2, 7.764, 6.149], [9.795, 3.392, 10.35], [2.431, 4.557, 11.446], [3.499, 8.041, 12.995], [0.135, 8.511, 11.637], [1.352, 8.546, 10.563], [8.571, 9.499, 9.102], [10.389, 3.931, 8.951], [5.015, 7.436, 10.856], [8.401, 1.531, 9.33], [7.15, 3.297, 10.758], [2.027, 7.066, 10.547], [7.665, 9.789, 13.204], [9.216, 4.729, 6.308], [3.746, 9.859, 6.774], [6.428, 7.874, 8.635], [5.076, 3.48, 6.146], [2.205, 9.547, 6.234], [0.645, 10.102, 6.078], [0.906, 2.618, 6.409], [0.977, 9.071, 9.046], [0.717, 1.18, 5.606], [4.785, 4.255, 10.378], [3.995, 2.358, 6.675], [5.842, 6.102, 6.713], [2.51, 2.918, 6.283], [4.596, 0.791, 9.058], [4.487, 1.073, 10.638], [0.59, 2.769, 8.029], [10.373, 3.712, 5.732], [2.433, 9.608, 11.177], [10.183, 8.895, 5.383], [7.967, 0.898, 22.024], [6.131, 1.433, 12.825], [4.505, 5.561, 12.663], [9.772, 4.692, 23.795], [6.02, 7.657, 13.266], [6.314, 7.32, 21.456], [10.027, 6.123, 20.006], [1.023, 0.557, 24.088], [6.272, 8.465, 25.185], [2.768, 3.219, 25.187], [6.272, 9.939, 23.795], [4.556, 3.356, 21.717], [1.066, 4.767, 20.454], [6.271, 1.967, 23.602], [9.846, 2.371, 16.477], [10.067, 8.083, 17.125], [4.52, 1.922, 25.56], [1.022, 1.927, 25.56], [6.644, 1.791, 17.058], [6.233, 2.166, 21.495], [9.772, 3.221, 25.187], [2.773, 9.942, 23.801], [9.716, 2.218, 21.388], [6.269, 3.217, 25.186], [7.801, 3.356, 21.147], [1.022, 7.175, 25.56], [9.775, 8.47, 25.189], [8.271, 5.049, 19.92], [2.772, 1.969, 23.602], [9.513, 0.851, 20.03], [4.521, 0.555, 24.086], [4.519, 5.804, 24.08], [7.143, 8.064, 17.841], [6.275, 7.215, 23.598], [1.058, 6.117, 22.01], [8.018, 1.922, 25.558], [4.542, 10.012, 20.276], [4.474, 6.054, 21.941], [9.832, 7.487, 21.504], [8.023, 7.172, 25.554], [1.021, 5.808, 24.084], [8.011, 10.091, 20.367], [1.018, 4.369, 25.613], [4.531, 0.783, 21.952], [2.666, 3.57, 19.947], [4.66, 8.549, 21.716], [4.52, 4.363, 25.608], [2.727, 2.178, 21.485], [0.19, 7.254, 14.766], [9.778, 1.971, 23.603], [2.772, 8.468, 25.187], [2.749, 6.07, 20.015], [6.335, 0.735, 20.049], [6.204, 5.693, 20.123], [7.99, 8.605, 21.777], [8.02, 4.365, 25.609], [8.122, 6.061, 21.822], [9.774, 9.942, 23.8], [4.326, 5.091, 17.975], [9.745, 10.069, 15.095], [6.271, 4.689, 23.795], [2.814, 7.503, 21.452], [8.368, 9.746, 18.086], [4.523, 7.17, 25.554], [2.77, 7.219, 23.6], [9.782, 7.221, 23.601], [7.961, 6.461, 18.394], [8.02, 5.804, 24.082], [9.939, 3.663, 19.882], [2.768, 4.691, 23.798], [8.021, 0.554, 24.087], [4.524, 9.612, 25.612], [8.02, 9.614, 25.612], [1.024, 9.617, 25.617], [4.366, 4.775, 20.275], [0.182, 5.044, 17.073], [5.075, 7.695, 17.404], [10.35, 7.169, 12.866], [9.28, 3.931, 16.746], [0.762, 0.39, 14.743], [1.034, 0.833, 21.82], [7.463, 8.119, 15.913], [0.608, 6.725, 16.473], [1.687, 9.654, 13.785], [5.39, 2.978, 19.318], [1.648, 0.736, 16.105], [9.505, 8.61, 19.819], [2.357, 6.935, 16.955], [4.036, 6.402, 16.926], [4.434, 5.914, 15.384], [5.218, 1.814, 17.938], [0.77, 9.993, 18.534], [1.036, 8.634, 21.504], [2.958, 8.819, 19.898], [8.579, 4.482, 15.326], [0.546, 1.773, 13.836], [4.727, 0.138, 18.138], [8.089, 3.883, 17.989], [2.908, 0.825, 20.021], [9.096, 8.265, 15.264], [6.327, 8.655, 19.735], [1.441, 10.092, 20.272], [4.065, 2.503, 16.942]]}, "structure_after_r2SCAN": {"cell_angstrom": [10.5, 10.5, 31.0], "elements": "Si Si Si O O Si O Si O O O O O Si O Si O Si O O O Si O O Si O O O O O Si Si Si O Si Si O Si O O O O Si O Si O O O O O Si Si O O O Si Si O O O Si O O Si O O O O O O O O O O Hf O Hf Hf Hf O O Hf O O O O O O Hf Hf O Hf Hf O O Hf Hf O O Hf Hf Hf O O O Hf O Hf O Hf Hf O O O O O Hf O O Hf O O O O O O O O O O Hf O O O O O Hf O O Hf O O O Hf O O Ga Tc Tc O O Ga O O O O O Tc O Tc O O O O O O O O Ga O Ga O", "tags": "0111111110000101010111011111001000110011111001111100000000010000100101112111222211211221122121221212212121112212111211221111212112112221212222211111111111111111111111111111", "positions_angstrom": [[6.223, 4.49, 6.752], [6.32, 4.353, 9.832], [8.514, 2.483, 10.636], [4.14, 2.968, 12.515], [8.764, 7.509, 13.542], [1.396, 5.606, 10.821], [0.983, 5.021, 9.383], [7.549, 8.237, 12.776], [0.2, 5.686, 11.889], [4.187, 0.811, 6.101], [7.568, 8.087, 6.203], [6.368, 3.982, 8.28], [7.666, 4.291, 6.004], [4.834, 7.19, 12.469], [9.73, 7.758, 7.684], [4.663, 1.482, 12.211], [4.166, 2.169, 8.295], [7.412, 0.584, 12.303], [9.373, 4.705, 7.938], [8.647, 1.599, 11.998], [3.815, 0.367, 13.027], [2.962, 9.556, 12.703], [4.89, 8.663, 6.556], [1.499, 3.024, 22.049], [10.353, 8.846, 18.465], [7.018, 5.778, 10.051], [7.648, 7.95, 11.178], [6.964, 10.464, 10.884], [3.679, 10.112, 8.395], [10.27, 10.38, 7.412], [7.511, 0.184, 9.386], [9.988, 9.17, 8.425], [6.169, 7.696, 7.012], [6.127, 0.39, 8.576], [6.562, 7.311, 10.144], [4.006, 4.392, 11.772], [9.416, 6.224, 5.654], [9.2, 7.764, 6.149], [9.779, 3.404, 10.342], [2.466, 4.599, 11.463], [3.618, 8.117, 13.007], [0.176, 8.511, 11.636], [1.38, 8.551, 10.556], [8.571, 9.499, 9.102], [10.389, 3.931, 8.951], [5.117, 7.471, 10.888], [8.39, 1.536, 9.328], [7.13, 3.301, 10.747], [2.057, 7.071, 10.517], [7.75, 9.799, 13.198], [9.216, 4.729, 6.308], [3.746, 9.859, 6.774], [6.428, 7.874, 8.635], [5.076, 3.48, 6.146], [2.205, 9.547, 6.234], [0.645, 10.102, 6.078], [0.906, 2.618, 6.409], [0.977, 9.071, 9.046], [0.717, 1.18, 5.606], [4.809, 4.376, 10.372], [3.995, 2.358, 6.675], [5.842, 6.102, 6.713], [2.51, 2.918, 6.283], [4.596, 0.791, 9.058], [4.514, 1.096, 10.636], [0.59, 2.769, 8.029], [10.373, 3.712, 5.732], [2.461, 9.607, 11.178], [10.183, 8.895, 5.383], [8.486, 0.579, 22.172], [6.144, 1.4, 12.846], [4.53, 5.624, 12.7], [10.264, 4.38, 23.952], [6.136, 7.662, 13.298], [6.775, 6.994, 21.616], [10.499, 5.776, 20.159], [1.515, 0.245, 24.245], [6.764, 8.153, 25.342], [3.26, 2.906, 25.344], [6.764, 9.627, 23.953], [5.088, 3.03, 21.782], [1.543, 4.43, 20.64], [6.764, 1.654, 23.76], [9.922, 2.293, 16.102], [10.492, 7.837, 17.127], [5.012, 1.61, 25.717], [1.514, 1.615, 25.718], [7.104, 1.494, 17.028], [6.743, 1.819, 21.688], [10.264, 2.908, 25.345], [3.265, 9.63, 23.959], [10.236, 1.853, 21.553], [6.761, 2.905, 25.344], [8.249, 3.034, 21.26], [1.514, 6.863, 25.718], [10.267, 8.158, 25.346], [8.754, 4.709, 20.078], [3.264, 1.657, 23.759], [10.058, 0.452, 20.203], [5.014, 0.243, 24.244], [5.012, 5.491, 24.238], [7.557, 7.692, 18.037], [6.767, 6.903, 23.755], [1.54, 5.815, 22.161], [8.51, 1.61, 25.716], [5.012, 9.715, 20.425], [4.97, 5.736, 22.076], [10.308, 7.161, 21.646], [8.515, 6.86, 25.711], [1.513, 5.496, 24.242], [8.49, 9.766, 20.513], [1.51, 4.057, 25.771], [5.003, 0.475, 22.103], [3.146, 3.254, 20.112], [5.144, 8.248, 21.865], [5.012, 4.051, 25.766], [3.228, 1.859, 21.639], [0.39, 7.118, 14.708], [10.27, 1.659, 23.761], [3.265, 8.155, 25.344], [3.225, 5.76, 20.171], [6.821, 0.413, 20.229], [6.67, 5.401, 20.206], [8.464, 8.286, 21.919], [8.512, 4.052, 25.767], [8.583, 5.736, 21.952], [10.266, 9.63, 23.958], [4.593, 4.765, 18.061], [9.869, 9.951, 15.18], [6.763, 4.377, 23.952], [3.288, 7.191, 21.604], [8.806, 9.402, 18.212], [5.015, 6.858, 25.711], [3.263, 6.907, 23.758], [10.275, 6.909, 23.758], [8.442, 6.077, 18.438], [8.513, 5.492, 24.24], [10.422, 3.313, 20.081], [3.261, 4.379, 23.956], [8.514, 0.241, 24.245], [5.016, 9.3, 25.769], [8.513, 9.302, 25.77], [1.516, 9.305, 25.774], [4.845, 4.468, 20.396], [0.4, 4.83, 16.822], [5.432, 7.332, 17.541], [10.431, 7.148, 12.851], [9.422, 3.792, 16.687], [0.802, 0.357, 14.747], [1.523, 0.515, 21.977], [7.74, 7.858, 16.082], [0.987, 6.516, 16.349], [1.74, 9.618, 13.818], [5.82, 2.685, 19.246], [1.707, 0.826, 16.057], [9.925, 8.212, 19.906], [2.798, 6.523, 16.634], [4.477, 6.029, 16.942], [5.146, 5.495, 15.52], [5.663, 1.535, 17.895], [1.239, 9.588, 18.647], [1.488, 8.32, 21.61], [3.443, 8.505, 20.05], [8.383, 4.469, 15.562], [0.534, 1.651, 13.737], [5.22, -0.121, 18.27], [8.598, 3.503, 18.16], [3.368, 0.507, 20.167], [9.335, 8.078, 15.385], [6.789, 8.314, 19.874], [1.895, 9.778, 20.388], [4.5, 2.152, 16.852]]}, "run_times": ["melt and quench of 2 cells with the learned potential PET-MAD, 64 runs (172 atoms): 3,094 to 6,171 s each on 4 vCPUs (AMD EPYC, Intel Xeon).", "r²SCAN relaxation, 128 runs (172 atoms): 133 to 1,219 s each on 16 vCPUs (AMD EPYC, Intel Xeon).", "HSE06 single point, 4 runs (172 atoms): 680 to 1,584 s each on 16 vCPUs (AMD EPYC, Intel Xeon)."]}